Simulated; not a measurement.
{"formula": "La2RhSe", "space_group": "R-3m", "property": "electric field gradients and quadrupole couplings", "method": {"name": "r²SCAN+rVV10", "program": "dft", "known_error": "In our tests on 74 crystals, 83 quadrupole couplings of various elements lay typically 10% from the measured ones, and within 25% four times in five, though small ones can be far off."}, "notes": ["The gradients are for atoms at rest. Vzz is the tensor's principal value of largest size. A coupling is the size of eQVzz/h, for the isotope's tabulated quadrupole moment Q (Stone, IAEA, INDC(NDS)-0833, 2021)."], "caution": "Some of these results are doubtful; see the notes after them.", "structure": {"cell": {"a": 4.159, "c": 21.916}, "sites": [["La", "6c", 0, 0, 0.258], ["Rh", "3a", 0, 0, 0], ["Se", "3b", 0, 0, 0.5]], "relaxed_in": "r²SCAN+rVV10", "starting_structure": "a calculated one from the Alexandria database"}, "values": {"sites": {"La": {"Vzz_1e21_V_per_m2": -3.76, "asymmetry": 0.0, "Vzz_axis": "along c", "isotope": "139La", "quadrupole_coupling_size_MHz": 18.7, "highest_NQR_line_MHz": 4.02}, "Rh": {"Vzz_1e21_V_per_m2": -4.07, "asymmetry": 0.0}, "Se": {"Vzz_1e21_V_per_m2": 1.5, "asymmetry": 0.0}}}, "ground_state": {"method": "r²SCAN+rVV10", "program": "dft", "energy_above_hull_meV_per_atom": 73, "magnetic_order": "none"}, "notes_on_the_results": {"notes": ["At Rh and Se, a coarser mesh of k-points may change the gradient by up to a quarter, or by 0.04 × 10²¹ V/m² where it is small."]}, "run_times": {"this_property": ["r²SCAN+rVV10 single point with electric field gradients, 2 runs (4 atoms): 13 s (4,000 k-points) and 16 s (10,800 k-points) on 16 vCPUs (AMD EPYC)."]}}